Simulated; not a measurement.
{"reaction": "[TiCl(OH)₄(H₂O)]⁻ + e⁻ ⇌ [TiCl(OH)₄(H₂O)]²⁻", "what": "Reduction of Ti(IV) with 1 × chloride, at a net charge of −1, to Ti(III), with no proton", "ligand": {"name": "chloride", "as_a_neutral_molecule": "HCl", "SMILES_without_its_movable_protons,_and_with_its_donors_numbered": "[Cl-:1]"}, "about": "An equilibrium in water at 25 °C and infinite dilution, of the sort that decides what wet etches, cleans and polishes dissolve and keep in solution. A complex here has one central atom, and is given in its lowest form found, with whatever number of bound waters that has. Ions and ligands are crossed to fill series, so many of these species would really precipitate, polymerise or react further, or form too slowly to be seen, and none of that is considered.", "series": ["Reduction of M(IV) with 1 × chloride, at a net charge of −1, to M(III), with no proton", "Reduction of Ti(IV) with 1 × L, at a net charge of −1, to Ti(III), with no proton", "Reduction of Ti(IV) with n × chloride, at a net charge of −1, to Ti(III), with no proton", "Reduction of Ti(IV) with 1 × chloride, at a net charge of q, to Ti(III), with no proton"], "method": {"solvent": "There are two models of the water, both inside a continuum. The fuller one gives each solute 12 explicit outer waters, beyond any that are bound to its centre. The other has no outer waters. The continuum has no hydrogen bonds, and hydrates small or highly charged ions too weakly, so without outer waters a reaction that neutralises charge is often too favourable by many powers of ten.", "structures": "The learned potential OrbMol-v2, with a cheap continuum and corrections from DFT, searched the number of bound waters, the donors, the protons' places, the shape and the conformation. The lowest forms were then relaxed in B3LYP-D4 by PySCF, in C-PCM water with SMD's radii, with def2-SVP on H to F, def2-TZVP on heavier atoms (less the main groups' f functions), and diffuse functions on N, chalcogens and halogens. They were ranked by their free energy in ωB97M-V, the main method, less 8 kJ/mol for each bound water, which is our estimate of its gain from outer waters. The lowest was given outer waters, as were any close second and any likely form with one or two more bound waters, which may last only among outer ones. The lowest of those was then taken, by that method and the potential's vibrations, or by DFT's own where those were in doubt. It's used in every method. The model with no outer waters uses the form from which that cluster was begun, which needn't be its own lowest. Except under its clusters, a species is described below as it is with no outer waters.", "outer_waters": "The learned potential searched about 250 arrangements of the outer waters on that form, and B3LYP-D4 relaxed the whole of the likeliest cluster in which the solute keeps its protons and ligands. Its vibrations are from one-sided differences of DFT's forces, less the potential's estimate of their anharmonic error. A solute X has the chemical potential of X(H₂O)₁₂, less that of (H₂O)₁₂ at a twelfth of the liquid's concentration. One minimum so stands for the liquid's many arrangements. Bound waters may come off as it relaxes, which leaves more than 12 outer ones, and those further ones are subtracted at water's own chemical potential. The solute's conformation isn't searched again among the waters, so it may keep an inner hydrogen bond that they would really open. A free ligand, or an ion with only water's ligands, usually has the mean of two or three independent searches. Any CCSD(T) value with outer waters is ωB97M-V's, plus what CCSD(T) changes in the reaction without them, in which each proton is for this counted as H₃O⁺ less H₂O. There is none if a species has another form among the waters.", "free_energies": "All methods share the terms for nuclear motion: a rigid rotor with B3LYP-D4's unscaled harmonic vibrations, from differences of its forces, with Grimme's free-rotor entropy for modes under about 100 cm⁻¹. Small imaginary wavenumbers, which waters' nearly free turns often give, count as real. The terms include the spin's multiplicity and the symmetry number, which for a complex and its clusters is that of its donors on the nearest ideal polyhedron, halved if it's chiral and its ligand isn't. A linear complex has the whole molecule's, if that is larger. Other forms, conformers and orbital degeneracy aren't counted. Solutes are at 1 mol/L, and water is the pure liquid.", "stand_ins": "So it searched again, with a closed-shell element standing in for the centre, for the forms and outer waters of [TiCl(OH)₄]⁻, and for the forms and outer waters of [TiCl(OH)₄]²⁻. DFT relaxed both results with the real element, and the second was taken if it was clearly lower or a new form.", "energies": "Final energies are single points by PySCF, in the def2-TZVPD basis with density fitting, in SMD's continuum of water at 25 °C, with SMD18's radii for Br and I and at least 2 Å for each metal. Elements past Kr have def2's scalar-relativistic core potentials, and there is no other relativity, no spin–orbit coupling and no counterpoise correction. The second continuum is C-PCM, with 1.2 times the van der Waals radii (1.32 Å for H, and at least 2.4 Å for metals) and no surface tensions. The values in a vacuum are on the same structures. There most ions with two or more negative charges don't bind their last electrons, which only the basis holds in. Open shells are unrestricted. Several fillings of the centre's open shell were tried where its levels lie close.", "water": "With outer waters, a water molecule's chemical potential is the step from (H₂O)₁₂ to (H₂O)₁₃, by the means of about 16 searches of each. Without them, it's that of one molecule in the continuum, at 55.34 mol/L.", "protons": "With outer waters, the proton's chemical potential is calculated, as the step from (H₂O)₁₂ to H⁺(H₂O)₁₂. Without them it isn't calculated: its hydration free energy is −1112.5 kJ/mol, which Tissandier and colleagues derived from measurements (as given by Kelly, Cramer and Truhlar, J. Phys. Chem. B 111, 408).", "electrons": "The electron is at the standard hydrogen electrode, with H₂ gas at 1 bar calculated in the same method.", "properties": "Charges, spins and Wiberg's bond orders are of ωB97M-V's orbitals in SMD, in intrinsic atomic orbitals that are built on the free atoms' Hartree–Fock orbitals. The frontier levels are that calculation's too, where the lowest empty one is often a diffuse state, and the dipole is about the centre of mass.", "tests": "Of 464 species that were searched again with twice the starts, 13 came out over 14 kJ/mol lower with outer waters, which is 2.5 powers of ten in a constant, and 13 as much higher. The largest fall was 25 kJ/mol. Of 925 searches of outer waters on ions that had several, 1 ended over 25 kJ/mol above their middle one, or the lower of two. Such a stray is left out, but wouldn't be noticed in a complex with a ligand, which nearly always has only one. In 189 reactions with no outer waters, ωB97M-V/def2-QZVPPD was 2.9 kJ/mol from the main method on average (4.2% of their free energies' mean size). In 189 reactions with no outer waters, ωB97M-V by Psi4 was 0.9 kJ/mol from the main method on average (1.3% of their free energies' mean size).", "runs": "The runs below include those on rival forms, whose warnings needn't apply to the forms that are used."}, "results": [{"model": "with 12 outer waters", "equation": "[TiCl(OH)₄(H₂O)]⁻ + e⁻ ⇌ [TiCl(OH)₄(H₂O)]²⁻", "known_error": "Against 76 potentials that were measured, or follow from measured constants, ωB97M-V's values with 12 outer waters were 0.20 V off on average (34% of their mean size), with a mean error of +0.12. The other methods' average misses were: PBE0-D3(BJ) 0.19, r²SCAN-D4 0.31, CCSD(T) 0.08 (on 12). Between like-charged cases that differ only in the ion or the ligand, the 104 changes were off by 35% of their measured mean size, and 96% of the 83 of 0.2 V or more had the right sign. Within one oxidation state, the 46 changes were off by 14% of their measured mean size, and 100% of the 35 of 0.2 V or more had the right sign. The check of ωB97M-V, whose marks were 0.3 V, 50% and 85%, was passed. For the 4 with this case's charges, the mean error was +0.44. For the 6 with this ligand, the mean error was +0.02, with a standard deviation of 0.19. Too few have this ion to give an error for those.", "scatter": "Independent searches of one solute's outer waters scatter by about 6 kJ/mol, which here is a standard deviation of about 0.08 in the value.", "standard potential against the hydrogen electrode, in V": {"ωB97M-V": -0.66, "PBE0-D3(BJ)": -0.8, "r²SCAN-D4": -1.22}, "agreement": "The 3 methods agree in sign, and span 0.56, or 85% of ωB97M-V's value. They share the structures and the model of the water, whose errors aren't in that spread."}, {"model": "with no outer waters", "equation": "[TiCl(OH)₄]⁻ + e⁻ ⇌ [TiCl(OH)₄]²⁻", "known_error": "Against 76 potentials that were measured, or follow from measured constants, ωB97M-V's values with no outer waters were 0.47 V off on average (83% of their mean size), with a mean error of +0.43. The other methods' average misses were: PBE0-D3(BJ) 0.36, r²SCAN-D4 0.27, LC-ωPBE-D3(BJ) 0.44, CCSD(T) 0.29 (on 12). Between like-charged cases that differ only in the ion or the ligand, the 104 changes were off by 29% of their measured mean size, and 99% of the 83 of 0.2 V or more had the right sign. Within one oxidation state, the 46 changes were off by 18% of their measured mean size, and 100% of the 35 of 0.2 V or more had the right sign. The check of ωB97M-V, whose marks were 0.3 V, 50% and 85%, was missed. For the 4 with this case's charges, the mean error was +0.18. For the 6 with this ligand, the mean error was +0.51, with a standard deviation of 0.38. Too few have this ion to give an error for those.", "standard potential against the hydrogen electrode, in V": {"ωB97M-V": -1.12, "PBE0-D3(BJ)": -1.45, "r²SCAN-D4": -1.85, "LC-ωPBE-D3(BJ)": -1.21}, "agreement": "The 4 methods agree in sign, and span 0.73, or 65% of ωB97M-V's value. They share the structures and the model of the water, whose errors aren't in that spread.", "in_another_continuum": {"ωB97M-V in C-PCM": -1.34}}], "free_energy's_parts_kJ_per_mol, with H₂ as the reductant": {"ωB97M-V energy in a vacuum": 1847.7, "ωB97M-V SMD solvation": -605.3, "the protons' cited hydration": -1112.5, "B3LYP-D4 nuclear motion, with spin and symmetry": -21.7, "total with no outer waters": 108.2, "ωB97M-V change to the model with outer waters": -44.2, "total with 12 outer waters": 64.0}, "species": [{"species": "[TiCl(OH)₄]⁻", "spin": "singlet", "coordination_number": 5, "shape": "trigonal bipyramidal", "opposite_each_other": ["Cl and OH"], "bonds_to_the_centre": [{"donor": "Cl", "B3LYP-D4_lengths_Å": [2.628], "ωB97M-V_bond_orders": [0.36]}, {"donor": "OH", "B3LYP-D4_lengths_Å": [1.839, 1.851, 1.863, 1.864], "ωB97M-V_bond_orders": [0.95, 0.89, 0.85, 0.85]}], "ωB97M-V_charges_e": {"Ti": 1.47, "Cl": -0.72, "OH, on average": -0.44}, "most_positive_proton": {"on": "O", "ωB97M-V_charge_e": 0.408, "B3LYP-D4_bond_length_Å": 0.97}, "ωB97M-V_levels_eV": {"highest filled": -9.763, "lowest empty": 0.69}, "ωB97M-V_dipole_D": 1.43, "ωB97M-V_SMD_solvation_energy_kJ_per_mol": -249.0, "B3LYP-D4_zero_point_energy_kJ_per_mol": 133.1, "symmetry_number": 3, "searched": {"relaxations by the learned potential": 528, "constitutions ranked by DFT": 25, "forms that DFT began to relax": 15}, "other_forms": [{"form": "[TiOCl(OH)₂]⁻", "spin": "singlet", "shape": "tetrahedral", "donors": {"Cl": 1, "O": 1, "OH": 2}, "free_energy_above_it_with_no_outer_waters_kJ_per_mol": {"ωB97M-V": -1.9, "PBE0-D3(BJ)": -4.9, "r²SCAN-D4": 1.1, "LC-ωPBE-D3(BJ)": -9.7}}, {"form": "[TiOCl(OH)₂(H₂O)₂]⁻", "spin": "singlet", "shape": "octahedral", "donors": {"Cl": 1, "OH": 2, "H₂O": 2, "O": 1}, "free_energy_above_it_with_no_outer_waters_kJ_per_mol": {"ωB97M-V": 20.4, "PBE0-D3(BJ)": 27.2, "r²SCAN-D4": 22.6, "LC-ωPBE-D3(BJ)": 21.4}}], "B3LYP-D4_harmonic_wavenumbers_cm⁻¹": "76 97 122 154 192 198 220 236 244 266 306 323 430 523 562 576 630 637 653 689 3772 3775 3787 3791", "B3LYP-D4_atoms_Å": "Ti 0.000 0.000 0.000; Cl -2.489 0.637 -0.553; O 0.115 1.778 0.545; O 1.742 -0.444 0.384; O 0.093 -0.357 -1.826; O -0.762 -1.244 1.138; H -0.705 2.287 0.440; H 2.519 -0.040 -0.033; H -0.727 -0.192 -2.318; H -1.729 -1.307 1.179", "forms_compared_with_outer_waters": {"about": "Each is from its own search, and as DFT left it. Their free energies are by ωB97M-V and the learned potential's vibrations, and are unsure by about 10 kJ/mol. ", "forms": [{"form": "[TiCl(OH)₄(H₂O)]⁻", "spin": "singlet", "shape": "octahedral", "donors": {"Cl": 1, "OH": 4, "H₂O": 1}, "free_energy_kJ_per_mol": 0}, {"form": "[TiOCl(OH)₂(H₂O)₂]⁻", "spin": "singlet", "shape": "octahedral", "donors": {"Cl": 1, "OH": 2, "H₂O": 2, "O": 1}, "free_energy_kJ_per_mol": 3}, {"form": "[TiOCl(OH)₂]⁻", "spin": "singlet", "shape": "tetrahedral", "donors": {"Cl": 1, "O": 1, "OH": 2}, "free_energy_kJ_per_mol": 19}, {"form": "[TiCl(OH)₄]⁻", "spin": "singlet", "shape": "trigonal bipyramidal", "donors": {"Cl": 1, "OH": 4}, "free_energy_kJ_per_mol": 23}]}, "its_clusters_with_outer_waters": [{"its_form_in_this_cluster": {"form": "[TiCl(OH)₄(H₂O)]⁻", "spin": "singlet", "shape": "octahedral", "donors": {"Cl": 1, "OH": 4, "H₂O": 1}}, "hydrogen_bonds_given_to_the_outer_waters": 4, "hydrogen_bonds_taken_from_them": 8, "ωB97M-V_charge_on_them_e": -0.23, "B3LYP-D4_bonds_to_the_centre_Å": {"Cl": [2.82], "OH": [1.812, 1.853, 1.854, 1.936], "H₂O": [2.505]}, "ωB97M-V_chemical_potential_less_that_with_no_outer_waters_kJ_per_mol": 7.2}], "the_first_cluster's_B3LYP-D4_atoms_Å": "Ti 0.000 0.000 0.000; Cl 0.059 -0.013 2.820; O -1.414 -1.130 -0.067; O 1.371 -1.231 0.196; O -0.938 1.628 0.465; O 0.215 0.452 -1.786; O 1.942 1.506 0.489; H -2.352 -0.808 0.023; H 2.071 -1.198 0.885; H -1.036 1.778 1.418; H -0.462 1.032 -2.237; H 2.091 1.485 1.448; H 1.613 2.421 0.289; O 0.481 -1.545 -3.661; H 0.359 -0.818 -3.002; H 0.912 -1.120 -4.418; O -3.922 -0.165 0.351; H -3.827 0.708 -0.088; H -3.727 0.011 1.302; O 0.620 3.781 -0.174; H 0.679 3.879 -1.151; H -0.095 3.117 -0.026; O 0.783 3.815 -2.951; H 1.455 3.097 -3.089; H 1.061 4.562 -3.502; O 2.332 1.594 -3.125; H 1.625 1.103 -2.643; H 3.095 1.553 -2.508; O -3.149 0.168 3.003; H -2.169 0.117 2.987; H -3.342 1.039 3.381; O 2.268 -2.763 -1.883; H 1.698 -2.430 -2.612; H 1.931 -2.266 -1.097; O -3.138 2.260 -0.867; H -2.319 2.095 -0.317; H -3.508 3.096 -0.546; O 4.723 -1.436 -2.021; H 4.529 -0.549 -1.653; H 3.860 -1.910 -2.002; O 4.161 1.156 -1.056; H 4.869 1.747 -0.759; H 3.421 1.272 -0.410; O -1.452 2.131 -3.076; H -0.807 2.872 -3.074; H -2.110 2.335 -2.375; O 3.052 -1.032 2.419; H 3.665 -0.284 2.341; H 2.246 -0.652 2.824"}, {"species": "[TiCl(OH)₄]²⁻", "spin": "doublet", "spins_tried": ["doublet"], "ωB97M-V_⟨S²⟩": 0.752, "coordination_number": 5, "shape": "trigonal bipyramidal", "opposite_each_other": ["Cl and OH"], "bonds_to_the_centre": [{"donor": "Cl", "B3LYP-D4_lengths_Å": [2.632], "ωB97M-V_bond_orders": [0.34]}, {"donor": "OH", "B3LYP-D4_lengths_Å": [1.954, 1.954, 1.98, 1.996], "ωB97M-V_bond_orders": [0.66, 0.66, 0.62, 0.61]}], "ωB97M-V_charges_e": {"Ti": 1.27, "Cl": -0.76, "OH, on average": -0.63}, "ωB97M-V_spin_on_the_centre": 0.97, "most_positive_proton": {"on": "O", "ωB97M-V_charge_e": 0.368, "B3LYP-D4_bond_length_Å": 0.969}, "ωB97M-V_levels_eV": {"highest filled": -6.515, "lowest empty": 0.796}, "ωB97M-V_dipole_D": 4.19, "ωB97M-V_SMD_solvation_energy_kJ_per_mol": -854.3, "B3LYP-D4_zero_point_energy_kJ_per_mol": 131.3, "symmetry_number": 3, "searched": {"relaxations by the learned potential": 264, "constitutions ranked by DFT": 10, "forms that DFT began to relax": 14}, "B3LYP-D4_harmonic_wavenumbers_cm⁻¹": "28i 90 103 143 170 172 180 199 211 332 340 417 446 508 512 524 577 594 608 657 3777 3784 3790 3791", "B3LYP-D4_atoms_Å": "Ti 0.000 0.000 0.000; Cl 1.950 1.296 1.202; O -0.694 -0.392 1.785; O -0.265 1.609 -1.076; O 1.350 -1.272 -0.694; O -1.488 -0.973 -0.906; H -0.172 0.047 2.473; H 0.309 2.332 -0.784; H 2.243 -1.034 -0.404; H -1.207 -1.756 -1.402", "forms_compared_with_outer_waters": {"about": "Each is from its own search, and as DFT left it. Their free energies are by ωB97M-V and B3LYP-D4's vibrations, since the learned potential's were in doubt here.", "forms": [{"form": "[TiCl(OH)₄(H₂O)]²⁻", "spin": "doublet", "shape": "octahedral", "donors": {"Cl": 1, "OH": 4, "H₂O": 1}, "free_energy_kJ_per_mol": 0}, {"form": "[TiCl(OH)₄]²⁻", "spin": "doublet", "shape": "trigonal bipyramidal", "donors": {"Cl": 1, "OH": 4}, "free_energy_kJ_per_mol": 12}]}, "its_clusters_with_outer_waters": [{"its_form_in_this_cluster": {"form": "[TiCl(OH)₄(H₂O)]²⁻", "spin": "doublet", "shape": "octahedral", "donors": {"Cl": 1, "OH": 4, "H₂O": 1}}, "hydrogen_bonds_given_to_the_outer_waters": 5, "hydrogen_bonds_taken_from_them": 11, "ωB97M-V_charge_on_them_e": -0.67, "B3LYP-D4_bonds_to_the_centre_Å": {"Cl": [2.822], "OH": [1.954, 1.985, 2.002, 2.021], "H₂O": [2.439]}, "ωB97M-V_chemical_potential_less_that_with_no_outer_waters_kJ_per_mol": -44.0}], "the_first_cluster's_B3LYP-D4_atoms_Å": "Ti 0.000 0.000 0.000; Cl 2.420 1.199 0.817; O -0.256 -0.344 1.938; O 0.196 1.027 -1.650; O 1.169 -1.585 -0.455; O -1.617 -1.020 -0.597; H 0.359 -0.068 2.641; H 0.815 1.775 -1.721; H 2.106 -1.365 -0.562; H -1.363 -1.828 -1.079; O -1.454 1.878 0.554; H -2.140 1.543 1.174; H -1.901 2.153 -0.278; O -3.375 -1.979 1.152; H -2.714 -1.619 0.489; H -2.804 -2.370 1.844; O -2.194 2.263 -2.077; H -2.851 1.528 -2.065; H -1.314 1.799 -2.059; O 1.431 -3.335 1.564; H 0.583 -3.284 2.053; H 1.291 -2.725 0.786; O -5.534 -0.437 0.392; H -4.846 -1.007 0.804; H -5.588 0.340 0.968; O 1.381 -0.023 4.322; H 2.065 -0.537 3.828; H 1.780 0.849 4.458; O -2.719 0.517 2.585; H -3.233 -0.213 2.193; H -1.783 0.193 2.470; O 2.167 3.242 -1.569; H 1.676 4.001 -1.219; H 2.392 2.712 -0.773; O -3.766 -0.013 -1.821; H -2.960 -0.414 -1.384; H -4.451 -0.050 -1.122; O 3.102 -1.391 2.650; H 2.530 -2.122 2.308; H 3.004 -0.677 1.987; O -1.107 -2.720 2.731; H -0.790 -1.802 2.465; H -1.144 -2.706 3.698; O -0.173 -3.280 -1.961; H 0.434 -2.690 -1.425; H -0.238 -4.100 -1.450; O 0.406 3.489 1.836; H 1.158 2.889 1.661; H -0.338 3.021 1.394"}], "run_times": ["a search by a learned potential (OrbMol-v2, with a cheap continuum), with single points by B3LYP-D4 in C-PCM water in PySCF, 2 runs (3 to 13 atoms): 18 to 102 s each on 8 vCPUs (AMD EPYC).", "relaxation of the likeliest forms by B3LYP-D4 in C-PCM water, in PySCF, 5 runs (13 to 16 atoms): 44 to 645 s each on 8 vCPUs (AMD EPYC, Intel Xeon).", "a search by a learned potential (OrbMol-v2, with a cheap continuum), with single points and forces by B3LYP-D4 in C-PCM water in PySCF, 2 runs (13 to 16 atoms): 197 to 289 s each on 8 vCPUs (AMD EPYC).", "a search by a learned potential (OrbMol-v2, with a cheap continuum and a closed-shell stand-in for the centre), with single points by B3LYP-D4 in C-PCM water in PySCF (10 atoms): 54 s on 8 vCPUs (AMD EPYC).", "relaxation of the likeliest forms by B3LYP-D4 in C-PCM water, in PySCF, 2 runs (3 to 10 atoms): 17 to 257 s each on 4 vCPUs (AMD EPYC).", "a search by a learned potential (OrbMol-v2, with a cheap continuum and a closed-shell stand-in for the centre), with single points and forces by B3LYP-D4 in C-PCM water in PySCF, 2 runs (13 to 16 atoms): 165 to 177 s each on 8 vCPUs (AMD EPYC).", "vibrations by B3LYP-D4 in C-PCM water, in PySCF, 4 runs (2 to 10 atoms): 5 to 235 s each on 4 vCPUs (AMD EPYC).", "def2-TZVPD single points in PySCF, in four functionals in SMD water, and in ωB97M-V also in C-PCM and a vacuum, 9 runs (2 to 13 atoms): 5 to 324 s each on 4 vCPUs (AMD EPYC, Intel Xeon).", "vibrations by B3LYP-D4 in C-PCM water, in PySCF, 2 runs (10 to 13 atoms): 116 to 137 s each on 16 vCPUs (AMD EPYC).", "a search for forms with more bound waters by a learned potential (OrbMol-v2, with a cheap continuum), with single points by B3LYP-D4 in C-PCM water in PySCF, 2 runs (13 to 16 atoms): 50 to 98 s each on 8 vCPUs (AMD EPYC, Intel Xeon).", "a search of outer waters by a learned potential (OrbMol-v2, with a cheap continuum), 6 runs (43 to 49 atoms): 453 to 893 s each on 32 vCPUs (AMD EPYC, Intel Xeon).", "relaxation with outer waters by B3LYP-D4 in C-PCM water, in PySCF, 12 runs (43 to 49 atoms): 672 to 3,844 s each on 16 vCPUs (AMD EPYC, Intel Xeon).", "a search of outer waters by a learned potential (OrbMol-v2, with a cheap continuum), with a closed-shell stand-in for the centre, 6 runs (43 to 49 atoms): 765 to 1,194 s each on 32 vCPUs (AMD EPYC, Intel Xeon).", "def2-TZVPD single points in PySCF, in three functionals in SMD water, 6 runs (43 to 49 atoms): 764 to 1,691 s each on 16 vCPUs (AMD EPYC, Intel Xeon).", "vibrations with outer waters by B3LYP-D4 in C-PCM water, in PySCF, 7 runs (46 to 49 atoms): 1,216 to 2,815 s each on 32 vCPUs (AMD EPYC, Intel Xeon).", "relaxation by B3LYP-D4 in C-PCM water, in PySCF (2 atoms): 17 s on 4 vCPUs (AMD EPYC)."]}